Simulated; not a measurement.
{"formula": "Rb5CuP2", "space_group": "P6_3/mmc", "property": "electric field gradients and quadrupole couplings", "method": {"name": "r²SCAN+rVV10", "program": "dft", "known_error": "In our tests on 74 crystals, 83 quadrupole couplings of various elements lay typically 10% from the measured ones, and within 25% four times in five, though small ones can be far off."}, "notes": ["The gradients are for atoms at rest. Vzz is the tensor's principal value of largest size. A coupling is the size of eQVzz/h, for the isotope's tabulated quadrupole moment Q (Stone, IAEA, INDC(NDS)-0833, 2021). A site's number counts its element's sites in the structure's order."], "caution": "The crystal's structure or ground state is in some doubt; see the notes after the results.", "values": {"sites": {"Rb1": {"Vzz_1e21_V_per_m2": 4.01, "asymmetry": 0.0, "isotope": "87Rb", "quadrupole_coupling_size_MHz": 12.9, "highest_NQR_line_MHz": 6.47}, "Rb2": {"Vzz_1e21_V_per_m2": 10.7, "asymmetry": 0.0, "isotope": "87Rb", "quadrupole_coupling_size_MHz": 34.7, "highest_NQR_line_MHz": 17.3}, "Rb3": {"Vzz_1e21_V_per_m2": -2.04, "asymmetry": 0.0, "isotope": "87Rb", "quadrupole_coupling_size_MHz": 6.59, "highest_NQR_line_MHz": 3.29}, "Cu": {"Vzz_1e21_V_per_m2": -10.3, "asymmetry": 0.0, "Vzz_axis": "along c (towards a neighbouring P)", "isotope": "63Cu", "quadrupole_coupling_size_MHz": 54.8, "highest_NQR_line_MHz": 27.4}, "P": {"Vzz_1e21_V_per_m2": -0.37, "asymmetry": 0.0}}}, "structure": {"cell": {"a": 5.849, "c": 18.6}, "sites": [["Rb", "2c", "1/3", "2/3", 0.25], ["Rb", "4e", 0, 0, 0.1482], ["Rb", "4f", "1/3", "2/3", 0.0497], ["Cu", "2d", "1/3", "2/3", 0.75], ["P", "4f", "1/3", "2/3", 0.631]], "relaxed_in": "r²SCAN+rVV10", "starting_structure": "a guess, made by putting other elements into another crystal's structure, and relaxing or resizing it with learned potentials"}, "ground_state": {"method": "r²SCAN+rVV10", "program": "dft", "energy_above_hull_meV_per_atom": 0, "magnetic_order": "none"}, "notes_on_the_results": {"notes": ["By Löwdin's projections, Cu's d orbitals hold 9.78 electrons, and dxy + dx²−y² − (dxz + dyz)/2 − dz² is +0.16, with z along the axis of Vzz. These counts move charge from anions to cations, so they compare only between sites with like neighbours, and to about 0.03 electron. A positive imbalance makes Vzz more positive, but uneven p orbitals, which aren't counted, often outweigh it.", "The remaining notes are on the crystal's structure and ground state.", "In r²SCAN+rVV10, a gap as narrow as this crystal's is often half the real one, or less."]}, "run_times": {"this_property": ["r²SCAN+rVV10 single point with electric field gradients (16 atoms, 98 k-points): 35 s on 4 vCPUs (Intel Xeon).", "r²SCAN+rVV10 single point (16 atoms, 98 k-points): 54 s on 4 vCPUs (Intel Xeon).", "Together these used 5.9 vCPU-minutes."]}}